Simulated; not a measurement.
{"formula": "ScNiZn", "space_group": "Cmcm", "property": "orbital make-up of the electronic states", "method": {"name": "r²SCAN, with Löwdin's projections of the states", "program": "our DFT code", "known_error": "In our tests on 61 crystals, our DFT code and VASP agreed within 0.05 eV on a centre and 1 point on a share nine times in ten, but another choice of orbitals often changes a share by 10 to 60% of itself, and typically moves a centre by 0.1 eV, or by 0.3 for an early metal's d and 0.7 for a metal's p."}, "notes": ["Our DFT code projects the states on free atoms' orbitals, made orthogonal by Löwdin's method, and our own script averages over energy, so counts and shares are approximate.", "A shell's centre is the mean energy of the middle 80% of its filled states, over all its element's atoms, and its marks are the means around their 10% and 90% points. Its count includes its share of the bonds, so a formally empty shell has one too.", "In our tests against measurement (in arXiv:1505.05245 and arXiv:2007.11150), r²SCAN put the d states of Zn and Cd 1.6 to 3.2 eV too high.", "Energies are from the Fermi level, and states are counted down to −12 eV, or −17 for Sc 3d and Zn 3d. A shell may have gaps between its marks, so its centre is a mean and needn't be a level. Weight in a distant band can pull a mark far out, and the centre too.", "Densities of states are of both spins, and are converged to about 5%, except beside narrow peaks and in dips. Those at the Fermi level are averaged over about 0.1 eV, so beside a steep edge they take in its tail.", "The rest of the states lies in shells that aren't named, such as most elements' outer s, or in no orbital, as between the atoms. Most metals' empty p shells aren't projected on, so their neighbours' counts and shares take in part of that weight.", "The d shell of Sc is wide enough to take in part of the neighbours' states, so its weight in the filled states and at the Fermi level can be too high."], "structure": {"cell": {"a": 4.041, "b": 8.914, "c": 5.082}, "sites": [["Sc", "4c", 0, 0.2943, 0.25], ["Ni", "4c", 0, 0.5894, 0.25], ["Zn", "4a", 0, 0, 0]], "relaxed_in": "r²SCAN", "starting_structure": "a calculated one, made by putting other elements into a structure from the Materials Project or the Crystallography Open Database and relaxing it with the learned potential PET-OMat"}, "values": {"filled_shells": {"Sc 3d": {"electrons_per_atom": 2.0, "centre_eV": -1.86, "lower_mark_eV": -4.8, "upper_mark_eV": -0.3}, "Ni 3d": {"electrons_per_atom": 8.9, "centre_eV": -1.98, "lower_mark_eV": -2.8, "upper_mark_eV": -1.3}, "Zn 3d": {"electrons_per_atom": 9.9, "centre_eV": -7.42, "lower_mark_eV": -7.8, "upper_mark_eV": -7.1}}, "states_at_the_fermi_level_per_eV_per_atom": 0.57, "mean_states_per_eV_per_atom_in_ranges_from_the_fermi_level": {"−1.5 to 0 eV": 0.66, "−0.3 to 0 eV": 0.56, "0 to 0.3 eV": 0.55, "0 to 1.5 eV": 0.68}, "shares_at_the_fermi_level_percent": {"Sc 3d": 46, "Ni 3d": 19, "Zn 3d": 1, "the rest": 35}, "states_at_the_fermi_level_per_eV_per_atom_of_its_element": {"Sc 3d": 0.79, "Ni 3d": 0.32, "Zn 3d": 0.011}}, "ground_state": {"method": "r²SCAN", "program": "our DFT code", "energy_above_hull_meV_per_atom": 0, "magnetic_order": "none"}, "notes_on_the_results": {"notes": ["Within 1.5 eV of the Fermi level the density of states, per eV and atom and averaged over about 0.1 eV, is highest (1.50) at the lower end of that range. Within 1.5 eV of the Fermi level it is lowest (0.40) at +0.45 eV."]}, "run_times": {"this_property": ["Our DFT code, r²SCAN single point with density of states (6 atoms, 700 k-points, 4,212-point k-mesh for the density of states): 18 s on 16 vCPUs (AMD EPYC)."]}}